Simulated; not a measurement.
{"formula": "Sc3Ge2", "space_group": "R-3", "property": "plasma frequency and Fermi velocity", "method": {"name": "r²SCAN", "program": "The DFT code and BoltzTraP2 26.3.1", "known_error": "In our tests on 28 metals, its plasma frequencies missed the measured ones by 13% in the median and were mostly too high, most of all in the magnets Fe and FeSn, at 1.7 and 2.6 times the measured."}, "notes": ["BoltzTraP2 interpolated the bands from 371 irreducible k-points. The sums over the Fermi surface are at 300 K, without spin–orbit coupling. The plasma frequency is Drude's, unscreened. All electrons are taken to have one mean free path λ, which isn't calculated. Correlations that make electrons heavier are left out."], "structure": {"cell": {"a": 8.046, "c": 16.791}, "sites": [["Sc", "3a", 0, 0, 0], ["Sc", "6c", 0, 0, 0.1808], ["Sc", "18f", 0.0011, 0.2581, 0.4129], ["Ge", "18f", 0.0116, 0.3925, 0.579]], "relaxed_in": "r²SCAN", "starting_structure": "a calculated one from the Open Quantum Materials Database"}, "values": {"plasma_frequency_eV": 1.43, "rms_fermi_velocity_1e5_m_per_s": 1.69, "resistivity_times_mean_free_path_1e-16_ohm_m2": 43.8, "lowest_plasma_frequency_eV": 1.13, "highest_plasma_frequency_eV": 1.55, "resistivity_times_mean_free_path_along_best_axis_1e-16_ohm_m2": 38.9, "resistivity_times_mean_free_path_along_worst_axis_1e-16_ohm_m2": 58.5}, "ground_state": {"method": "r²SCAN", "program": "dft", "energy_above_hull_meV_per_atom": 76, "magnetic_order": "none"}, "notes_on_the_results": {"notes": ["The plasma frequency is 1.55 eV in the ab plane and 1.13 along c, with a root mean square of 1.43. On their own k-mesh, these sums have 0.57 states per eV and atom at the Fermi level.", "The resistivity times λ is 38.9 × 10⁻¹⁶ Ω m² in the ab plane and 58.5 along c, with a harmonic mean of 43.8."]}, "run_times": {"this_property": ["r²SCAN single point with band energies, 5 runs (15 atoms, 162 k-points): from 12 s (bands at 56 k-points) to 42 s (bands at 320 k-points) on 16 vCPUs (AMD EPYC), summing to 2.4 min.", "BoltzTraP2, band interpolation and Boltzmann transport, 3 runs (15 atoms, 8 bands): from 4 s (56 irreducible k-points) to 4 s (371 irreducible k-points) on 4 vCPUs (AMD EPYC), summing to 12 s.", "Together these used 40 vCPU-minutes."]}}